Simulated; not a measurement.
{"formula": "La4Pd2Sn5", "space_group": "C2/m", "property": "electric field gradients and quadrupole couplings", "method": {"name": "r²SCAN", "program": "our DFT code", "known_error": "In our tests on 74 crystals, 83 quadrupole couplings of various elements lay typically 10% from the measured ones, and within 25% four times in five, though small ones can be far off."}, "notes": ["The gradients are for atoms at rest. Vzz is the tensor's principal value of largest size. A coupling is the size of eQVzz/h, for the isotope's tabulated quadrupole moment Q (Stone, IAEA, INDC(NDS)-0833, 2021). A site's number counts its element's sites in the structure's order.", "Spin–orbit coupling is left out, which can move the gradients at and beside Sn. In our tests it moved some heavy elements' by next to nothing, and Bi's in Bi₂Se₃ by over half.", "The gradient at Pd is what is left of large parts that cancel. In our repeats of gradients over 0.3 × 10²¹ V/m² that passed our other checks, our DFT code's and VASP's sizes differed by over a quarter at 3 of 36 sites of Pd and 12 of 55 of Pt."], "caution": "Some of these results are doubtful; see the notes after them.", "structure": {"cell": {"a": 14.734, "b": 4.703, "c": 11.284, "beta": 129.23}, "sites": [["La", "4i", 0.0647, 0, 0.7249], ["La", "4i", 0.3317, 0, 0.7147], ["Pd", "4i", 0.2333, 0, 0.1392], ["Sn", "2a", 0, 0, 0], ["Sn", "4i", 0.3566, 0, 0.0273], ["Sn", "4i", 0.3785, 0, 0.452]], "relaxed_in": "r²SCAN", "starting_structure": "a guess, made by putting other elements into another crystal's structure, and relaxing or resizing it with learned potentials"}, "values": {"sites": {"La1": {"Vzz_1e21_V_per_m2": 7.34, "asymmetry": 0.28, "Vzz_axis": "at 63° to its shortest bond (to Sn)", "isotope": "139La", "quadrupole_coupling_size_MHz": 36.6, "highest_NQR_line_MHz": 7.78}, "La2": {"Vzz_1e21_V_per_m2": -4.39, "asymmetry": 0.06, "Vzz_axis": "at 37° to its shortest bond (to Sn)", "isotope": "139La", "quadrupole_coupling_size_MHz": 21.9, "highest_NQR_line_MHz": 4.69}, "Pd": {"Vzz_1e21_V_per_m2": 4.03, "asymmetry": 0.55, "isotope": "105Pd", "quadrupole_coupling_size_MHz": 64.4, "highest_NQR_line_MHz": 18.3}, "Sn1": {"Vzz_1e21_V_per_m2": -20.6, "asymmetry": 0.03}, "Sn2": {"Vzz_1e21_V_per_m2": -19.4, "asymmetry": 0.32}, "Sn3": {"Vzz_1e21_V_per_m2": 15.0, "asymmetry": 0.18}}}, "ground_state": {"method": "r²SCAN", "program": "our DFT code", "energy_above_hull_meV_per_atom": 0, "magnetic_order": "none"}, "notes_on_the_results": {"notes": ["At Pd, Sn1, Sn2 and Sn3, a coarser mesh of k-points may change the gradient by up to a quarter, or by 0.04 × 10²¹ V/m² where it is small."]}, "run_times": {"this_property": ["Our DFT code, r²SCAN single point with electric field gradients, 2 runs (11 atoms): 16 s (375 k-points) and 30 s (756 k-points) on 16 vCPUs (AMD EPYC)."]}}